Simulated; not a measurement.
{"series": "Ions by the loss of CO from MI(CO), in the gas", "what_changes": "the central atom, M", "about": "These values are gathered from the members' own records, and the series may have further members that aren't given here. A pair of members is compared in the methods that have both. The methods disagree on it if two put it in opposite orders, each by more than any stated margin, and it's otherwise too close to tell if one is within that margin. Signs are counted likewise. A percentage is null where the mean size is within the margin. Agreement between methods doesn't show that they're right.", "quantities": [{"quantity": "the threshold at 0 K of dissociative ionisation, in eV", "methods_and_checks": ["A threshold is the least energy that an electron has to bring for the parts at rest, with no barrier or resonance calculated, and a negative one means that the step gives out energy. Single points in PySCF, in a triple-zeta basis with diffuse functions (quadruple zeta for CCSD(T)), on ωB97X-D3(BJ) structures, with a shared spin–orbit shift and, unless the value is vertical, zero-point energy. A member may never have been made. Each ion has the lowest form that any start reached. Other isomers weren't searched for, and may lie lower. The check that follows covers only the members that are marked as within it. On 16 measured thresholds of dissociative ionisation (of halomethanes, three hydrides and three carbonyls), ωB97M-V is off by a mean of 0.25 eV (2.1%), which passes the limit of 3% that was set beforehand, as do its trends."], "members": [{"member": "e⁻ + MnI(CO) → MnI⁺ + CO + 2 e⁻", "note": "In the reference determinant of CCSD(T), MnI(CO) is a mixture of spins (⟨S²⟩ is 6.60, against 6.00 for a pure quintet), which makes CCSD(T) and B2GP-PLYP-D3(BJ) less sure.", "ωB97M-V": 8.14, "PBE0-D3(BJ)": 8.32, "r²SCAN-D4": 8.58, "B2GP-PLYP-D3(BJ)": 7.86, "CCSD(T)": 8.02}, {"member": "e⁻ + FeI(CO) → FeI⁺ + CO + 2 e⁻", "ωB97M-V": 9.22, "PBE0-D3(BJ)": 9.43, "r²SCAN-D4": 9.8, "B2GP-PLYP-D3(BJ)": 9.63, "CCSD(T)": 9.38}, {"member": "e⁻ + RuI(CO) → RuI⁺ + CO + 2 e⁻", "note": "The methods disagree on the spin of RuI(CO): the doublet is lower in B2GP-PLYP-D3(BJ), by up to 0.02 eV. The relaxed RuI(CO) is taken as the quartet in every method.", "ωB97M-V": 9.56, "PBE0-D3(BJ)": 9.79, "r²SCAN-D4": 9.91, "B2GP-PLYP-D3(BJ)": 9.73, "CCSD(T)": 9.64}, {"member": "e⁻ + CoI(CO) → CoI⁺ + CO + 2 e⁻", "note": "In PBE0-D3(BJ) and r²SCAN-D4, CoI⁺ slid away from the electronic state that it started in.", "ωB97M-V": 9.93, "PBE0-D3(BJ)": 10.02, "r²SCAN-D4": 10.37, "B2GP-PLYP-D3(BJ)": 10.52, "CCSD(T)": 10.14}, {"member": "e⁻ + IrI(CO) → IrI⁺ + CO + 2 e⁻", "note": "The methods disagree on the spin of IrI(CO): the singlet is lower in B2GP-PLYP-D3(BJ), by up to 0.19 eV. The relaxed IrI(CO) is taken as the triplet in every method.", "ωB97M-V": 10.89, "PBE0-D3(BJ)": 11.17, "r²SCAN-D4": 11.29, "B2GP-PLYP-D3(BJ)": 11.04, "CCSD(T)": 10.81}], "agreement": {"margin": 0.05, "all methods": {"on_each_member's_sign": {"agree": 5, "disagree": 0}, "on_each_pair's_order": {"agree": 10, "disagree": 0}}, "PBE0-D3(BJ) against ωB97M-V": {"on_each_member's_sign": {"agree": 5, "disagree": 0}, "on_each_pair's_order": {"agree": 10, "disagree": 0}, "mean_difference": 0.198, "mean_absolute_difference_as_percent_of_the_mean_size": 2.1, "mean_absolute_difference_in_changes_between_members_as_percent_of_their_mean_size": 6.9}, "r²SCAN-D4 against ωB97M-V": {"on_each_member's_sign": {"agree": 5, "disagree": 0}, "on_each_pair's_order": {"agree": 10, "disagree": 0}, "mean_difference": 0.442, "mean_absolute_difference_as_percent_of_the_mean_size": 4.6, "mean_absolute_difference_in_changes_between_members_as_percent_of_their_mean_size": 8.1}, "B2GP-PLYP-D3(BJ) against ωB97M-V": {"on_each_member's_sign": {"agree": 5, "disagree": 0}, "on_each_pair's_order": {"agree": 10, "disagree": 0}, "mean_difference": 0.208, "mean_absolute_difference_as_percent_of_the_mean_size": 3.4, "mean_absolute_difference_in_changes_between_members_as_percent_of_their_mean_size": 32.2}, "CCSD(T) against ωB97M-V": {"on_each_member's_sign": {"agree": 5, "disagree": 0}, "on_each_pair's_order": {"agree": 10, "disagree": 0}, "mean_difference": 0.05, "mean_absolute_difference_as_percent_of_the_mean_size": 1.4, "mean_absolute_difference_in_changes_between_members_as_percent_of_their_mean_size": 14.5}}}, {"quantity": "the threshold at 0 K of dissociative attachment, with the electron on what remains, in eV", "methods_and_checks": ["A threshold is the least energy that an electron has to bring for the parts at rest, with no barrier or resonance calculated, and a negative one means that the step gives out energy. Single points in PySCF, in a triple-zeta basis with diffuse functions (quadruple zeta for CCSD(T)), on ωB97X-D3(BJ) structures, with a shared spin–orbit shift and, unless the value is vertical, zero-point energy. A member may never have been made. Each ion has the lowest form that any start reached. Other isomers weren't searched for, and may lie lower. Thresholds of attachment aren't checked against measurements."], "members": [{"member": "e⁻ + MnI(CO) → MnI⁻ + CO", "note": "In the reference determinant of CCSD(T), MnI(CO) is a mixture of spins (⟨S²⟩ is 6.60, against 6.00 for a pure quintet), which makes CCSD(T) and B2GP-PLYP-D3(BJ) less sure.", "ωB97M-V": -1.09, "PBE0-D3(BJ)": -0.61, "r²SCAN-D4": -0.27, "B2GP-PLYP-D3(BJ)": -1.24, "CCSD(T)": -1.19}, {"member": "e⁻ + FeI(CO) → FeI⁻ + CO", "ωB97M-V": -0.21, "PBE0-D3(BJ)": 0.15, "r²SCAN-D4": 0.4, "B2GP-PLYP-D3(BJ)": 0.36, "CCSD(T)": -0.08}, {"member": "e⁻ + RuI(CO) → RuI⁻ + CO", "note": "The methods disagree on the spin of RuI(CO): the doublet is lower in B2GP-PLYP-D3(BJ), by up to 0.02 eV. The relaxed RuI(CO) is taken as the quartet in every method.", "ωB97M-V": 0.11, "PBE0-D3(BJ)": 0.5, "r²SCAN-D4": 0.59, "B2GP-PLYP-D3(BJ)": 0.39, "CCSD(T)": 0.19}, {"member": "e⁻ + CoI(CO) → CoI⁻ + CO", "note": "The methods disagree on the spin of CoI⁻: the doublet is lower in B2GP-PLYP-D3(BJ), by up to 0.13 eV. The relaxed CoI⁻ is taken as the quartet in every method.", "ωB97M-V": 0.1, "PBE0-D3(BJ)": 0.35, "r²SCAN-D4": 0.57, "B2GP-PLYP-D3(BJ)": 0.91, "CCSD(T)": 0.34}, {"member": "e⁻ + IrI(CO) → IrI⁻ + CO", "note": "The methods disagree on the spin of IrI(CO): the singlet is lower in B2GP-PLYP-D3(BJ), by up to 0.19 eV. The relaxed IrI(CO) is taken as the triplet in every method. The doublet of IrI⁻ lies too close to its quartet to be sure of its spin.", "ωB97M-V": 0.38, "PBE0-D3(BJ)": 0.73, "r²SCAN-D4": 0.79, "B2GP-PLYP-D3(BJ)": 0.6, "CCSD(T)": 0.3}], "agreement": {"margin": 0.05, "all methods": {"on_each_member's_sign": {"agree": 4, "disagree": 1}, "on_each_pair's_order": {"agree": 7, "disagree": 2, "too_close_to_tell": 1}}, "PBE0-D3(BJ) against ωB97M-V": {"on_each_member's_sign": {"agree": 4, "disagree": 1}, "on_each_pair's_order": {"agree": 9, "disagree": 0, "too_close_to_tell": 1}, "mean_difference": 0.366, "mean_absolute_difference_as_percent_of_the_mean_size": 96.8, "mean_absolute_difference_in_changes_between_members_as_percent_of_their_mean_size": 15.3}, "r²SCAN-D4 against ωB97M-V": {"on_each_member's_sign": {"agree": 4, "disagree": 1}, "on_each_pair's_order": {"agree": 9, "disagree": 0, "too_close_to_tell": 1}, "mean_difference": 0.558, "mean_absolute_difference_as_percent_of_the_mean_size": 147.6, "mean_absolute_difference_in_changes_between_members_as_percent_of_their_mean_size": 29.4}, "B2GP-PLYP-D3(BJ) against ωB97M-V": {"on_each_member's_sign": {"agree": 4, "disagree": 1}, "on_each_pair's_order": {"agree": 7, "disagree": 1, "too_close_to_tell": 2}, "mean_difference": 0.346, "mean_absolute_difference_as_percent_of_the_mean_size": 107.4, "mean_absolute_difference_in_changes_between_members_as_percent_of_their_mean_size": 69.6}, "CCSD(T) against ωB97M-V": {"on_each_member's_sign": {"agree": 5, "disagree": 0}, "on_each_pair's_order": {"agree": 8, "disagree": 0, "too_close_to_tell": 2}, "mean_difference": 0.054, "mean_absolute_difference_as_percent_of_the_mean_size": 33.3, "mean_absolute_difference_in_changes_between_members_as_percent_of_their_mean_size": 27.3}}}]}